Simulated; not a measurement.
{"material": "amorphous Zr₅₂Hf₂₇Sr₂₁ oxynitride with 16% N", "family": "amorphous high-κ oxides", "design": {"base": "Zr", "second": "Sr", "second_percent": 21, "third": "Hf", "third_percent": 27, "fourth": null, "fourth_percent": 0, "nitrogen": 16}, "nominal_atomic_percent": {"Hf": 10.16, "N": 9.98, "O": 52.39, "Sr": 7.9, "Zr": 19.57}, "method": "One cell of this glass, which learned potentials quenched from the melt and DFT then relaxed. One cell's values scatter about the glass's. Springs kept the hot anions from pairing. So fast a quench leaves more disorder than a real glass has, and the composition may really crystallise or unmix. VASP then calculated the cells in r²SCAN+rVV10 at one k-point, without spin. A cell counts as relaxed if no force is over 0.15 eV/Å. A learned potential proposes how the ions follow a strain or a field, and directions in which it slides are pinned. That can leave one cell's modulus a fifth too high. The moduli are Voigt's averages, an upper bound. Neighbours are counted within 1.32 times the cation's usual distance to its three nearest anions, and their means are over the cations. The mean bond length averages each kind of bond's median. The formation energy is from the elements' crystals and molecules, whose runs had their own cutoff and k-meshes, with no correction. The electrons' responses are plain r²SCAN's. The spectrum is of independent electrons on a finer mesh, with the empty bands raised by HSE06's shift. Tauc's line is fitted where α is 30,000 to 200,000 per cm, and no gap is given where it ends well below the cells' lowest transitions. The index is at 633 nm, from ε∞ in a finite field, with that spectrum's dispersion.", "check_against_measurements": {"summary": "Against measurements on dense films and bulk glasses of oxides and oxynitrides, this method's mean error, and its root-mean-square error in a change, were: density 1% low and 5% (45 cases); Young's modulus 18% low and 21% (29 cases); index 1% high and 3% (34 cases); dielectric constant κ 3% low and 37% (76 cases); Tauc gap 13% low and 23% (31 cases, and 1 with no value). Over amorphous materials of all sorts, they were 1% high and 2% for 50 bond lengths, and 1% high and 13% for 53 coordination numbers. No formation energy or thermal conductivity was compared.", "properties": {"density": {"bar": "met", "least_change_taken_as_resolved": "12%"}, "Young's modulus": {"bar": "missed, with an error in a change of 21% (23% among films), against a bar of 11% and 64% for predicting no change", "least_change_taken_as_resolved": "26%"}, "refractive index": {"bar": "missed, with an error in a change of 4.1% among films, against a bar of 3.5% and 19% for predicting no change", "least_change_taken_as_resolved": "7%"}, "dielectric constant κ": {"bar": "missed, with an error in a change of 37% (45% among films), against a bar of 15% and 90% for predicting no change", "least_change_taken_as_resolved": "57%"}, "Tauc gap": {"bar": "missed, with an error in a change of 23%, against a bar of 9% and 39% for predicting no change", "least_change_taken_as_resolved": "26%"}, "mean bond length": {"bar": "missed, with an error in a change of 2.7% among films, against a bar of 2% and 22% for predicting no change", "least_change_taken_as_resolved": "4%"}, "mean coordination number": {"bar": "missed, with an error in a change of 13% (15% among films), against a bar of 10% and 69% for predicting no change", "least_change_taken_as_resolved": "17%"}}}, "known_limit": "In the comparison with measurements, five of nine films with much La or Zr had a calculated κ of 1.6 to 1.8 times the measured one, though two of LaLuO₃ had a third too little. So a rise in κ that comes from adding either may not be real.", "atoms_in_the_cell": {"Hf": 10, "N": 10, "O": 53, "Sr": 8, "Zr": 20}, "density_g_per_cm3": 6.312, "youngs_modulus_gpa": 139.456, "mean_coordination": 6.289, "mean_bond_length_angstrom": 2.247, "formation_energy_ev_per_atom": -3.283, "bulk_modulus_gpa": 123.208, "shear_modulus_gpa": 53.173, "failures": [], "structure_from_the_learned_potential": {"cubic_cell_side_angstrom": 11.183, "positions_angstrom": {"Hf": [[7.516, 0.329, 7.678], [8.601, 5.937, 3.206], [2.767, 10.769, 10.077], [8.969, 8.231, 5.718], [9.262, 1.514, 1.31], [2.285, 6.633, 3.482], [1.322, 9.255, 4.893], [11.096, 10.46, 7.85], [1.872, 4.286, 8.786], [3.61, 2.39, 1.118]], "N": [[7.139, 7.343, 5.789], [2.414, 0.949, 0.431], [2.962, 3.561, 7.234], [10.947, 3.277, 1.158], [0.74, 2.574, 8.63], [6.058, 9.844, 3.3], [1.455, 7.202, 5.301], [7.855, 0.105, 1.074], [9.691, 6.774, 7.046], [7.245, 7.39, 2.564]], "O": [[3.314, 5.723, 9.322], [6.838, 1.095, 9.564], [8.066, 9.578, 6.998], [0.279, 5.602, 10.575], [0.372, 10.7, 3.631], [9.766, 1.715, 3.352], [8.078, 0.709, 5.569], [3.43, 0.872, 8.46], [3.242, 9.345, 8.576], [9.939, 4.446, 4.092], [0.772, 5.369, 2.895], [9.867, 8.93, 1.446], [6.639, 9.862, 8.99], [5.57, 0.365, 6.93], [0.909, 5.71, 7.735], [2.785, 6.198, 1.392], [1.716, 9.413, 0.243], [9.896, 6.992, 4.395], [5.346, 3.05, 5.617], [2.21, 3.504, 10.806], [5.479, 6.646, 0.17], [10.978, 8.709, 8.799], [5.572, 3.503, 8.903], [1.622, 10.792, 6.758], [7.295, 4.874, 10.404], [3.167, 9.939, 4.907], [10.015, 3.956, 6.57], [10.668, 9.615, 5.967], [9.439, 0.256, 8.472], [2.292, 3.371, 2.412], [4.401, 9.953, 11.135], [7.885, 2.437, 7.552], [1.351, 2.791, 4.901], [10.824, 0.335, 0.75], [4.192, 7.472, 3.408], [10.765, 1.181, 6.461], [1.626, 8.573, 2.931], [7.994, 3.07, 0.931], [4.366, 2.055, 3.027], [7.209, 8.916, 0.272], [8.88, 9.683, 4.079], [3.453, 5.108, 4.38], [5.311, 1.335, 0.452], [0.862, 0.037, 9.479], [8.867, 7.205, 9.995], [9.02, 5.737, 1.255], [5.878, 6.598, 8.413], [7.166, 4.738, 3.665], [3.413, 1.334, 5.818], [4.878, 8.711, 6.366], [9.686, 2.253, 10.322], [4.907, 3.88, 0.338], [9.634, 4.562, 9.041]], "Sr": [[3.367, 6.404, 6.742], [3.695, 9.976, 2.388], [5.824, 0.741, 4.502], [9.297, 9.711, 10.373], [3.264, 7.735, 10.723], [8.146, 3.105, 5.074], [5.194, 5.353, 2.373], [7.73, 5.139, 7.672]], "Zr": [[0.377, 9.805, 1.703], [7.502, 6.924, 0.341], [9.457, 4.291, 11.026], [10.534, 6.728, 8.905], [9.859, 0.141, 4.797], [5.189, 5.298, 9.884], [9.857, 2.607, 8.112], [6.426, 8.349, 7.521], [0.16, 3.334, 3.239], [1.607, 1.822, 6.779], [6.243, 10.717, 10.858], [3.704, 10.449, 6.916], [6.521, 2.707, 10.747], [0.71, 1.833, 10.713], [10.899, 5.729, 5.824], [7.837, 9.505, 2.286], [5.876, 8.099, 4.221], [3.415, 3.106, 4.506], [4.693, 2.367, 7.403], [1.369, 4.88, 0.947]]}}, "structure_relaxed_by_dft": {"cubic_cell_side_angstrom": 11.17, "positions_angstrom": {"Hf": [[7.516, 0.319, 7.672], [8.618, 5.916, 3.196], [2.768, 10.751, 10.05], [8.974, 8.228, 5.709], [9.236, 1.525, 1.309], [2.28, 6.636, 3.476], [1.324, 9.265, 4.888], [11.079, 10.446, 7.839], [1.87, 4.278, 8.787], [3.596, 2.384, 1.118]], "N": [[7.132, 7.33, 5.798], [2.387, 0.928, 0.444], [2.966, 3.554, 7.229], [10.937, 3.269, 1.154], [0.736, 2.564, 8.629], [6.054, 9.831, 3.309], [1.465, 7.216, 5.306], [7.836, 0.108, 1.105], [9.684, 6.76, 7.022], [7.239, 7.374, 2.558]], "O": [[3.294, 5.724, 9.326], [6.826, 1.094, 9.554], [8.077, 9.567, 6.992], [0.277, 5.572, 10.544], [0.388, 10.713, 3.622], [9.755, 1.712, 3.34], [8.071, 0.702, 5.563], [3.427, 0.863, 8.457], [3.236, 9.318, 8.556], [9.932, 4.434, 4.082], [0.775, 5.352, 2.91], [9.87, 8.924, 1.454], [6.663, 9.851, 8.983], [5.571, 0.359, 6.92], [0.908, 5.69, 7.71], [2.774, 6.191, 1.398], [1.694, 9.39, 0.21], [9.893, 6.989, 4.381], [5.342, 3.052, 5.617], [2.21, 3.486, 10.802], [5.472, 6.642, 0.178], [10.965, 8.694, 8.783], [5.554, 3.496, 8.915], [1.621, 10.764, 6.74], [7.281, 4.878, 10.403], [3.179, 9.94, 4.888], [10.002, 3.948, 6.557], [10.657, 9.608, 5.957], [9.429, 0.268, 8.469], [2.273, 3.358, 2.413], [4.396, 9.933, 11.117], [7.859, 2.433, 7.538], [1.355, 2.803, 4.92], [10.774, 0.333, 0.716], [4.186, 7.466, 3.398], [10.756, 1.17, 6.464], [1.634, 8.571, 2.927], [7.975, 3.074, 0.93], [4.351, 2.046, 3.03], [7.205, 8.915, 0.274], [8.886, 9.68, 4.071], [3.449, 5.108, 4.378], [5.283, 1.324, 0.446], [0.867, 0.034, 9.452], [8.858, 7.188, 9.977], [9.021, 5.737, 1.246], [5.85, 6.582, 8.396], [7.168, 4.727, 3.658], [3.42, 1.324, 5.823], [4.877, 8.71, 6.351], [9.651, 2.267, 10.313], [4.887, 3.878, 0.351], [9.596, 4.567, 9.008]], "Sr": [[3.365, 6.425, 6.767], [3.701, 9.992, 2.391], [5.835, 0.75, 4.487], [9.304, 9.697, 10.366], [3.257, 7.729, 10.728], [8.146, 3.094, 5.07], [5.196, 5.346, 2.385], [7.711, 5.141, 7.616]], "Zr": [[0.395, 9.815, 1.688], [7.492, 6.925, 0.339], [9.426, 4.302, 10.993], [10.53, 6.715, 8.882], [9.861, 0.147, 4.796], [5.177, 5.298, 9.873], [9.836, 2.609, 8.114], [6.423, 8.34, 7.514], [0.173, 3.312, 3.24], [1.608, 1.809, 6.78], [6.236, 10.702, 10.848], [3.709, 10.437, 6.89], [6.499, 2.706, 10.739], [0.703, 1.822, 10.708], [10.9, 5.716, 5.801], [7.835, 9.493, 2.293], [5.871, 8.082, 4.222], [3.418, 3.108, 4.522], [4.699, 2.358, 7.403], [1.357, 4.87, 0.952]]}}, "run_times": ["melt and quench on the learned potential PET-MAD-S 1.6 (with VASP's single points, to correct its pressure), 6 runs (98 to 101 atoms): 4,992 to 8,583 s each on 4 vCPUs (AMD EPYC).", "r²SCAN+rVV10 relaxation in VASP, 6 runs (98 to 101 atoms): 313 to 999 s each on 16 vCPUs (AMD EPYC, Intel Xeon).", "r²SCAN response to a field in VASP, 4 runs (98 to 101 atoms): 2,178 to 3,670 s each on 16 vCPUs (AMD EPYC).", "r²SCAN+rVV10 force constants in VASP, 4 runs (98 to 101 atoms): 553 to 1,281 s each on 16 vCPUs (AMD EPYC, Intel Xeon).", "r²SCAN+rVV10 elastic constants in VASP, 6 runs (98 to 101 atoms): 1,154 to 1,840 s each on 16 vCPUs (AMD EPYC).", "HSE06 levels in VASP, 4 runs (98 to 101 atoms): 305 to 431 s each on 16 vCPUs (AMD EPYC, Intel Xeon).", "r²SCAN optical spectrum in VASP, 4 runs (98 to 101 atoms): 641 to 1,340 s each on 16 vCPUs (AMD EPYC, Intel Xeon)."]}